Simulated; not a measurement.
{"formula": "Cr2GaC", "space_group": "P6_3/mmc", "property": "the elastic constants, and the bulk, shear and Young's moduli", "method": {"name": "small strains, starting from the crystal as relaxed in LDA", "program": "our DFT code", "run_in": "LDA", "as_run": ["Our DFT code strained the relaxed crystal, in LDA."], "in_general": "The cell is strained slightly along each independent direction, its atoms are relaxed, and the elastic constants are read from the stresses, in the ground state's own method and magnetic order. The moduli are Hill's means for a dense polycrystal at 0 K. They say how a perfect crystal gives at first, and nothing of when it yields or breaks. Our DFT code, VASP or ABINIT gives the forces and stresses, and our own scripts fit the constants to them. Outside our DFT code they also relax the atoms, and they correct VASP's stress for its cutoff."}, "notes": ["Our DFT code strained the relaxed crystal, in LDA."], "values": {"bulk_modulus_in_GPa": 217, "shear_modulus_in_GPa": 137, "Young's_modulus_in_GPa": 339}, "structure": {"cell": {"a": 2.807, "c": 12.259}, "sites": [["Cr", "4f", "1/3", "2/3", 0.5856], ["Ga", "2c", "1/3", "2/3", 0.25], ["C", "2a", 0, 0, 0]], "relaxed_in": "LDA", "starting_structure": "a calculated one from the Materials Project"}, "notes_on_the_results": {"notes": ["Elastic constants in GPa (atoms relaxed under strains of about 2%, x along a and y in the plane of a and b): C₁₁ = 374, C₁₂ = 99.4, C₁₃ = 156, C₃₃ = 393, C₄₄ = 156.", "A polycrystal, by Hill's mean: bulk modulus 217 GPa, shear modulus 137 GPa, Young's modulus 339 GPa, Poisson's ratio 0.24."]}, "run_times": {"this_calculation": ["Our DFT code, LDA relaxation in a fixed cell for the elastic constants, 4 runs (8 atoms, 3,456 k-points): from 17 s (3 steps) to 60 s (4 steps) on 16 vCPUs (AMD EPYC), summing to 2.4 min."]}}